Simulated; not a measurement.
{"formula": "Mn2Ga4O9", "space_group": "C2/c", "property": "effective masses", "method": {"name": "r²SCAN+U without spin–orbit coupling or phonons, as the bare bands' conductivity masses, averaged over each edge's carriers at 300 K", "program": "The DFT code and BoltzTraP2 26.3.1"}, "notes": ["A carrier's mass is the harmonic mean over directions.", "The distance to the next band is the least at one k-point, among the states within 0.1 eV of the edge.", "The masses are averaged over magnetic domains.", "The moments are held in their order, which a real crystal may have lost at 300 K. Another order, even of nearly the same energy, can halve or double a heavy mass.", "These masses can depend strongly on the U, and with the same U two codes differed by a quarter in one of our tests. Real carriers in such a crystal may hop as small polarons, which are left out.", "The remaining notes are on the crystal's structure and ground state.", "In our tests on oxides, the gap in r²SCAN with a U missed measured ones by 0.5 eV on average, and was about as often too wide as too narrow.", "r²SCAN+U can choose the wrong magnetic order, or give one to a crystal that really has none."], "caution": "Some of these results are doubtful; see the notes after them.", "values": {"electron_mass_mₑ": 14, "electron_masses_by_direction_mₑ": {"at 25° from [101]": 12, "along b": 14, "along [10−1]": 18}, "electron_density_of_states_mass_mₑ": 8.2, "effective_density_of_conduction_states_at_300_K_per_cm3": 5.9e+20, "distance_to_the_next_conduction_band_of_its_spin_eV": 0.0, "hole_mass_mₑ": 7.7, "hole_masses_by_direction_mₑ": {"along b": 4.3, "at 18° from a": 8.3, "at 18° from the normal to the ab plane": 28}, "hole_density_of_states_mass_mₑ": 8.3, "effective_density_of_valence_states_at_300_K_per_cm3": 6e+20, "distance_to_the_next_valence_band_of_its_spin_eV": 0.01}, "structure": {"cell": {"a": 8.853, "b": 4.926, "c": 13.604, "beta": 93.43}, "sites": [["Mn", "8f", 0.005, 0.0095, 0.1467], ["Ga", "8f", 0.1665, 0.4964, 0.5215], ["Ga", "8f", 0.1688, 0.4904, 0.8133], ["O", "4e", 0, 0.7082, 0.25], ["O", "8f", 0.0101, 0.3538, 0.4186], ["O", "8f", 0.1555, 0.1723, 0.2406], ["O", "8f", 0.1613, 0.188, 0.9177], ["O", "8f", 0.1948, 0.1528, 0.5835]], "relaxed_in": "r²SCAN+U (U = 1.7 eV on Mn)", "starting_structure": "a calculated one from the Alexandria database"}, "ground_state": {"method": "r²SCAN+U", "program": "dft", "energy_above_hull_meV_per_atom": 52, "magnetic_order": "antiferromagnetic"}, "notes_on_the_results": {"notes": ["The gap of these bands, 1.33 eV, is well under HSE06's, 2.83, but HSE06 can overstate the gaps of such compounds, so either may be the nearer.", "The magnetic cell is twice as large as the crystal's primitive cell. That folds the bands, so the next band can be the same one, brought from another wavevector.", "The remaining notes are on the crystal's structure and ground state.", "The crystal's relaxation began in space group P-1 with 30 atoms in the primitive cell, and ended within 0.03 Å of the higher symmetry of space group C2/c."], "on_the_method": {"known_error": "We have no test on magnets or on bands as narrow as its electrons' and holes', whose masses depend strongly on the functional and the U, and whose real carriers often hop as small polarons."}}, "run_times": {"this_property": ["r²SCAN+U single point with band energies, 8 runs (60 atoms, 80 k-points, spin-polarised): from 1.7 min (bands at 27 k-points) to 5.1 min (bands at 160 k-points) on 16 vCPUs (AMD EPYC), summing to 31 min.", "BoltzTraP2, band interpolation and Boltzmann transport (60 atoms, 16 bands, 332 irreducible k-points): 6 s on 4 vCPUs (AMD EPYC).", "Together these used 8.2 vCPU-hours."]}}